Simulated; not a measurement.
{"fragment": "CH2CH2OH", "formula": "C2H5O", "covered_by": "acac*, 5 in the cell, or 3.1 a nm²", "abbreviations": {"acac": "acetylacetonate, C5H7O2"}, "face": "Ir(111)", "about": "Part of a network of reactions for the thermal atomic layer deposition of Ir on itself. The slab was cut from the crystal at rev-vdW-DF2's lattice (a = 3.859 Å), and is 11.1 Å thick, with its lowest 67% of atoms held. In rev-vdW-DF2's tests of this slab with Cl, CO and an adatom, a finer k-mesh than the energies' moved an energy of adsorption by up to 0.02 eV (1.0%), a wider cell (where the site was the same) by 0.05 eV (2.3%), and more held layers by 0.06 eV (2.9%), where the percentages are of those energies' mean size.", "method": "Plane-wave PAW DFT in our DFT code. rev-vdW-DF2 made the structures and vibrations, from starts that learned potentials proposed, and r²SCAN+rVV10, optB88-vdW and RPBE are single points on those structures. optB88-vdW is close kin to rev-vdW-DF2, so their agreement shows little. RPBE has no dispersion, so it binds large fragments too weakly, to the slab and to each other. A star marks what is adsorbed. Energies are electronic, with no zero-point energy unless they say so. PET-MAD ran with D3 dispersion. The slab is Ir150, with its lowest 100 atoms held, in a cell of 1.61 nm² by 30 Å, with a dipole correction. Its k-mesh is 2×2 shifted for structures and 3×3 shifted for energies, which are extrapolated from a Gaussian smearing of 0.2 eV. Each energy had a search for lower electronic states. rev-vdW-DF2's also tested for a magnet, and the other methods have spin only where it found one. In a bond or a structure the slab's atoms are marked (s) and the layer's (l), and z is from the slab's highest atom under the layer alone. Atoms count as bonded within 1.22 times the sum of their covalent radii plus 0.1 Å, and hollows of different stacking aren't told apart. Wavenumbers are with the slab held still, so by the reduced mass the stretch of a bond to one of its atoms is too low, by up to about half where that atom is much the lighter. The layer is held still too, so the stretch of a heavy atom's bond to one of its light atoms can be several times too low. The layer's copies are spectators, and whatever the equation names is added to them. Every structure has that same count, which stay whole on the slab but are arranged anew, and its energy is taken against the layer alone, as its own search arranged it, which needn't be the lowest way. What is added can squeeze the spectators into the rest of a small cell, which can cost more than on a wide face at this coverage. Only a metal atom that is added, bare or in a complex, may bond to spectators, and not if one of its ligands is their like. Any other bond to one counts as another species, and so as another step. Whether such a layer would form, or last at a process's temperature, isn't tested here.", "the_layer_alone_in_rev-vdW-DF2": {"copies_by_their_bonds": {"C to 1 Ir; O to 1 Ir (×2)": 3, "C to 1 Ir (×2); O to 1 Ir (×2)": 2}}, "known_errors": ["Against 9 binding energies of H, O and small molecules on Ru, Rh and Ir, derived from measurements, the mean absolute error was 0.33 eV (29% of the mean size) in rev-vdW-DF2, 0.49 (43%) in r²SCAN+rVV10, 0.33 (29%) in optB88-vdW and 0.29 (25%) in RPBE. In rev-vdW-DF2, all of them were too strong. RPBE's error is mostly that of NH₃ and two alkanes, which it binds too weakly or not at all. In rev-vdW-DF2, 7 differences between them of over 0.2 eV (0.61 on average) were 25% off, and 100% had the right sign. So rev-vdW-DF2 missed our pass mark (0.2 eV and 25%, with differences under 50% off and 85% right in sign). Trends between faces are barely tested. No measured case had a halogen, a precursor or a large ligand, or was on Mo or a compound.", "That check is of clean faces. Among spectators only two values were checked, water's binding among O on Ru and CO's barrier to burning among O on Rh (with 0.44 of a layer, against the measured 0.5), and the mean absolute error was 0.18 eV (20% of the mean size) in rev-vdW-DF2, 0.33 (37%) in r²SCAN+rVV10, 0.18 (21%) in optB88-vdW and 0.27 (30%) in RPBE. These are too few for a pass.", "A lower arrangement may exist. A fragment that is no step's reactant has seldom had such a start.", "Of 161 random states and tops on covered faces, a search twice as long from another seed found one lower by over 0.1 eV for 29 (18%), by 1.12 eV at most, and only a higher one for 25. It found one for 1 of the 2 that had none.", "In 14 random cases with no spin in the narrower cells, VASP's r²SCAN+rVV10 gave the saddles' heights over their two ends within 0.008 eV of this program's on average (1.0% of their mean size), and 0.04 eV at worst."], "search": "The learned potential PET-MAD relaxed 73 starts, and then 48 changes to the lowest. Some were set aside, as a spectator broke up (11 starts); two spectators came within bonding distance (5 starts); it broke up (3 starts); it bonded to a spectator (2 starts). Another learned potential relaxed the lowest again. DFT relaxed 4 of the proposed structures.", "reaction": "2 CH4(g) + H2O(g) → CH2CH2OH* + 2.5 H2(g)", "its_energy_eV": {"covered": {"rev-vdW-DF2": 1.94, "r²SCAN+rVV10": 1.87, "optB88-vdW": 1.87, "RPBE": 3.89, "range": "2.02 eV, 84% of their mean size (0.07 eV without RPBE)", "signs": "agree"}, "clean": {"rev-vdW-DF2": 1.15, "r²SCAN+rVV10": 1.1, "optB88-vdW": 1.13, "RPBE": 2.41}}, "rise_from_the_clean_face_eV": {"rev-vdW-DF2": 0.79, "r²SCAN+rVV10": 0.76, "optB88-vdW": 0.74, "RPBE": 1.49, "range": "0.75 eV, 79% of their mean size (0.05 eV without RPBE)", "signs": "agree"}, "in_rev-vdW-DF2": {"bonded": "C to 1 Ir; O to 1 Ir", "bonded_on_the_clean_face": "C to 1 Ir; O to 1 Ir", "bonds_to_the_slab_Å": {"C1–Ir(s)": [2.11], "O7–Ir(s)": [2.19]}, "own_bonds_Å": {"C1–H2": 1.1, "C1–H3": 1.1, "C1–C4": 1.5, "C4–H5": 1.11, "C4–H6": 1.11, "C4–O7": 1.45, "O7–H8": 1.0}, "bader_charge_e": -0.07, "bader_charges_e": {"C1": -0.14, "H2": 0.06, "H3": -0.0, "C4": 0.44, "H5": -0.01, "H6": 0.02, "O7": -1.04, "H8": 0.61}, "work_function_eV": {"the_layer_alone": 3.28, "with_it": 3.14}, "wavenumbers_cm-1": "153 204 247 283 328 444 562 787 816 908 912 1033 1098 1128 1229 1309 1350 1408 1411 2850 2903 2960 3037 3238", "to_the_nearest_spectators_Å": ["H8–O(l) 1.78", "H2–O(l) 2.07", "H3–C(l) 2.13"], "structure_Å": "C1 0.00 0.00 2.01; H2 -0.74 0.75 2.33; H3 -0.24 -0.98 2.44; C4 1.34 0.41 2.57; H5 1.37 0.30 3.67; H6 1.60 1.45 2.30; O7 2.41 -0.41 2.04; H8 2.17 -1.36 2.18; Ir(s) -0.21 -0.26 -0.07; Ir(s) 2.50 -0.28 -0.15; O(l) 1.16 -2.84 2.13; O(l) -1.73 2.48 1.80; C(l) -2.34 -1.16 2.67"}, "notes": ["Some of the clean face's values are from a cell of another width."], "run_times": ["a search for a fragment's layers with the learned potential PET-MAD (276 atoms): 7,503 s on 16 vCPUs (AMD EPYC).", "anneals by molecular dynamics, and relaxations with a learned potential, and not DFT (220 atoms): 168 s on one shared H100.", "relaxations with a learned potential, and not DFT, 2 runs (220 to 228 atoms): 3 to 5 s each on one shared H100.", "rev-vdW-DF2 relaxation of a slab in our DFT code, 9 runs (220 to 228 atoms): 433 to 2,564 s each on 16 vCPUs (AMD EPYC, Intel Xeon).", "a run of our DFT code that needed more memory (220 atoms): 724 s on 32 vCPUs (AMD EPYC).", "rev-vdW-DF2 single point on a slab in our DFT code, with a search for lower electronic states (220 atoms): 925 s on 60 vCPUs (Intel Xeon).", "a search for a fragment's poses with the learned potential PET-MAD (158 atoms): 1,138 s on 16 vCPUs (Intel Xeon).", "a search for a fragment's poses among spectators with the learned potential PET-MAD (228 atoms): 1,524 s on 16 vCPUs (Intel Xeon).", "rev-vdW-DF2 single point on a slab in our DFT code, with a search for lower electronic states, 3 runs (220 to 228 atoms): 1,055 to 3,268 s each on 32 vCPUs (Intel Xeon).", "r²SCAN+rVV10 single point on a slab in our DFT code, with a search for lower electronic states, 3 runs (220 to 228 atoms): 362 to 825 s each on 32 vCPUs (AMD EPYC, Intel Xeon).", "optB88-vdW single point on a slab in our DFT code, with a search for lower electronic states, 3 runs (220 to 228 atoms): 147 to 193 s each on 32 vCPUs (AMD EPYC, Intel Xeon).", "RPBE single point on a slab in our DFT code, with a search for lower electronic states, 3 runs (220 to 228 atoms): 124 to 183 s each on 32 vCPUs (AMD EPYC).", "rev-vdW-DF2 single point on a slab in our DFT code, with a search for lower electronic states, 2 runs (220 atoms): 176 to 214 s each on 16 vCPUs (AMD EPYC, Intel Xeon).", "rev-vdW-DF2 force constants of an adsorbate by finite differences in our DFT code, 2 runs (228 atoms): 1,414 to 4,217 s each on 16 vCPUs (AMD EPYC, Intel Xeon)."]}